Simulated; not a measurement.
{"formula": "Ba2MgGa3Al4", "space_group": "P-4m2", "property": "surface energy and work function", "of": {"face": "(1 1 2)", "termination": "GaAl, with Ba2MgGaAl2 at 0.65 Å beneath it as cut"}, "method": {"name": "r²SCAN on a slab", "program": "dft", "known_error": "In our r²SCAN tests, work functions were 0.2 eV too low on average and up to 0.7 (37 faces of 16 crystals), and five elements' mean surface energies within 21% of measurement; compounds' are untested."}, "notes": ["The surface stress is rough: in our test on one face of a metal, it went from 0.8 to 1.9 N/m with the mesh and the thickness.", "The cut breaks 9.5 Ba–Al (3.49 to 3.57 Å), 7.2 Ba–Ga (3.47 to 3.71 Å), 7.2 Ga–Al (2.70 to 2.76 Å), 2.4 Al–Al (3.22 Å), 2.4 Ba–Mg (3.71 Å), 2.4 Mg–Al (2.76 Å) and 2.4 Mg–Ga (3.22 Å) bonds per nm², for the two new faces together.", "The slab is bare and stoichiometric. A learned potential (PET-OMat) chose its cut and starting positions, from which r²SCAN relaxed it. A reconstruction may have been missed, and no other thickness was tried."], "values": {"surface_energy_J_per_m2": 0.76, "work_function_eV": 3.48, "tensile_surface_stress_averaged_over_directions_N_per_m": 1.1, "outer_atoms_move_out_from_slab_middle_A": {"Al": -0.09, "Ga": -0.37}}, "structure": {"cell": {"a": 4.547, "c": 11.352}, "sites": [["Ba", "2g", 0, 0.5, 0.258], ["Mg", "1a", 0, 0, 0], ["Ga", "1b", 0.5, 0.5, 0], ["Ga", "2g", 0, 0.5, 0.6277], ["Al", "1c", 0.5, 0.5, 0.5], ["Al", "1d", 0, 0, 0.5], ["Al", "2g", 0, 0.5, 0.8614]], "relaxed_in": "r²SCAN", "starting_structure": "a calculated one from the Alexandria database", "slab": {"atoms": 40, "thickness_A": 11.2, "surface_cell": {"a": 6.43, "b": 13.05, "gamma": 90.0}}}, "ground_state": {"method": "r²SCAN", "program": "dft", "energy_above_hull_meV_per_atom": 36, "magnetic_order": "none"}, "run_times": {"this_property": ["The learned potential PET-OMat, first guess at the structure, which DFT may not use (10 atoms): 7 s on 4 vCPUs (AMD EPYC).", "The learned potential PET-OMat, screening and relaxations of candidate slabs, 3 runs (at most 112 atoms): from 31 s (1 face) to 5.6 min (13 faces) on 16 vCPUs (AMD EPYC), summing to 6.6 min.", "r²SCAN relaxation in a fixed cell, 4 runs (cell with vacuum): from 12 s (10 atoms, 64 k-points, 4 steps) to 37 s (40 atoms, 18 k-points, 6 steps) on 16 vCPUs, summing to 1.8 min.", "r²SCAN single point, 7 runs: from 9 s (10 atoms, 900 k-points) to 91 s (30 atoms, 60 k-points, cell with vacuum) on 16 vCPUs, summing to 5.6 min.", "r²SCAN single point (10 atoms, 144 k-points, cell with vacuum): 58 s on 4 vCPUs (Intel Xeon).", "Together these used 3.8 vCPU-hours.", "These runs were for 4 cuts of its faces together."]}}